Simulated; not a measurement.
{"formula": "TbTi2Ga4", "space_group": "I4/mmm", "property": "a calculation that gave no result", "of": {"calculation": "the spins' linear response", "settings": {"transition": "Néel", "functional": "r2SCAN"}}, "method": {"name": "the spins' linear response, for the crystal as relaxed in r²SCAN", "program": "our DFT code"}, "notes": ["The remaining notes are on the crystal's structure and ground state.", "Tb is calculated as trivalent, with its 4f electrons held in the core, so their moment and levels are left out. Its PAW file is pslibrary's, regenerated with an added f projector that was set by agreement with VASP.", "r²SCAN can give a metal moments that are too large, or that the real one lacks, and can choose the wrong order."], "structure": {"cell": {"a": 6.684, "c": 5.547}, "sites": [["Tb", "2a", 0, 0, 0], ["Ti", "4d", 0, 0.5, 0.25], ["Ga", "8h", 0.3059, 0.3059, 0]], "relaxed_in": "r²SCAN", "starting_structure": "a calculated one from the Materials Project"}, "ground_state": {"method": "r²SCAN", "program": "our DFT code", "energy_above_hull_meV_per_atom": 26, "magnetic_order_without_4f_moments": "antiferromagnetic"}, "notes_on_the_results": {"notes": ["The calculation in r²SCAN gave no ordering temperature. In this calculation the moments die, so there is nothing to couple."]}, "run_times": {"this_calculation": ["Our DFT code, r²SCAN single point (14 atoms, 54 k-points, spin-polarised, light settings): 15 s on 4 vCPUs (AMD EPYC)."]}}